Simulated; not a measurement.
{"material": "amorphous Nb₂O₅ on InSb", "family": "amorphous insulators on silicon, germanium and other cubic channels", "design": {"channel": "InSb", "host": "Nb", "guest": null, "share": 0.5, "nitrogen": 0}, "what": "one periodic stack of amorphous Nb₂O₅ and InSb(001), with two interfaces", "formula": "In48Nb50O137Sb40", "method": "A stack is periodic, with two abrupt interfaces on InSb(001), and has no native oxide, interlayer, hydrogen or fixed charge. Both of the channel's faces end in In. The insulator has just enough extra anions to take the electrons of the faces' cut bonds. The insulator was melted and quenched between the faces by the learned potential PET-MAD, with every mass set to 25 u, under restraints that keep the channel whole, its back bonds free of anions, the anions apart and the film unpolarised. Then r²SCAN relaxed it for up to about eight steps at one k-point, with the channel's inner planes held, and lined up the two sides by the potentials at their atoms. The insulator's edges are medians over 6 cells of the glass alone, which PET-MAD quenched and r²SCAN relaxed. They are from PBE0 with 1/ε∞ of exact exchange, in one snapshot of PET-MAD's zero-point and 300 K vibrations. The channel's edges are HSE06's at r²SCAN's lattice, with the valence edge raised as spin–orbit coupling raises r²SCAN's. The code is our DFT code, but for the channel's lattice and spin–orbit shift and the glass's ε∞, which are VASP's.", "check_against_measurements": {"summary": "This method failed its check, against internal photoemission from one group on 12 channels and photoemission from seven groups on silicon. Between channels, a change in the insulator's conduction edge over the channel's valence edge was 0.68 eV off (root mean square), where 0.5 was allowed and predicting no change gives 0.70. A change of insulator was 0.69 eV off for electrons, against 0.64, and 0.87 for holes, against 0.92. Without silica, both were about twice as far off as predicting no change. Against internal photoemission, the conduction edges of insulators other than silica lay 0.5 eV too low on silicon, on average, and 0.5 eV too high on germanium. Barriers for holes were 0.7 eV too high on average, and Al₂O₃'s and HfO₂'s on silicon 0.9 to 2.3 eV too high. Nine of the alloy channels weren't compared, SiGe among them. The channel's gap, which the barrier for electrons subtracts, is unchecked, as are the density, the permittivity and the bonds.", "properties": {}}, "caveats": ["The potential feels no long-range field, and it sets where the ions near the interface end up, and so the interface's dipole. Melting eight pairs again in r²SCAN moved their mean barriers by up to 0.7 eV, and the standard errors leave that out.", "A stack has a gap if r²SCAN gives it over 0.3 eV at its one k-point. The others are averaged in, and the mean is unsound if they are the majority.", "By our own rule, a cell is partly crystallised if its cations' strongest Bragg peak is over half a perfect crystal's. Glassy ones have 0.15 to 0.4 of it, and some lie between.", "The hybrid's gaps of these glasses can miss those of real films by about 2 eV either way. Silica's is 9.9 eV against a measured 8.9 (Afanas'ev and Stesmans, 2000)."], "caution": "Some of these results are doubtful; see the notes after them.", "this_stack": {"electron_barrier_ev": 1.878, "hole_barrier_ev": 3.374, "r2scan_gap_at_one_k_point_ev": 0.986}, "mean_of_all_stacks": {"electron_barrier_ev": 1.761, "hole_barrier_ev": 3.491, "percent_with_a_gap": 100.0}, "partly_crystallised": false, "strongest_bragg_peak_of_the_cations": 0.214, "mean_atom_of_the_channel_faces": {"bonds_to_insulator_anions": 2.438, "bonds_to_insulator_cations": 0.188, "bonds_along_the_face": 0.0, "share_with_under_four_bonds": 0.062}, "largest_force_left_ev_angstrom": 0.576, "quench_ps": 13.8, "structure_from_learned_potential": {"lattice_angstrom": [[13.113, 0.0, 0.0], [0.0, 13.113, 0.0], [0.0, 0.0, 41.983]], "sites_fractional": [["In", 0.9481, 0.9522, 0.3843], ["In", 0.3, 0.2842, 0.3865], ["In", 0.9815, 0.504, 0.3959], ["In", 0.2787, 0.7557, 0.3812], ["In", 0.5209, 0.0252, 0.3926], ["In", 0.7443, 0.2908, 0.3904], ["In", 0.5229, 0.5206, 0.4034], ["In", 0.7464, 0.772, 0.3909], ["Sb", 0.1255, 0.3837, 0.3564], ["Sb", 0.3825, 0.1233, 0.3498], ["Sb", 0.125, 0.8785, 0.3518], ["Sb", 0.3915, 0.6091, 0.3497], ["Sb", 0.6148, 0.3972, 0.3493], ["Sb", 0.8688, 0.1351, 0.357], ["Sb", 0.6252, 0.8892, 0.3492], ["Sb", 0.8731, 0.634, 0.3529], ["In", 0.0054, 0.2523, 0.3152], ["In", 0.2494, 0.002, 0.3119], ["In", 0.0015, 0.7505, 0.3126], ["In", 0.2504, 0.5002, 0.3128], ["In", 0.5054, 0.2549, 0.3121], ["In", 0.7552, 0.0086, 0.3124], ["In", 0.5011, 0.7521, 0.3127], ["In", 0.7558, 0.5055, 0.3124], ["Sb", 0.125, 0.125, 0.2733], ["Sb", 0.375, 0.375, 0.2733], ["Sb", 0.125, 0.625, 0.2733], ["Sb", 0.375, 0.875, 0.2733], ["Sb", 0.625, 0.125, 0.2733], ["Sb", 0.875, 0.375, 0.2733], ["Sb", 0.625, 0.625, 0.2733], ["Sb", 0.875, 0.875, 0.2733], ["In", 0.0, 0.0, 0.2343], ["In", 0.25, 0.25, 0.2343], ["In", 0.0, 0.5, 0.2343], ["In", 0.25, 0.75, 0.2343], ["In", 0.5, 0.0, 0.2343], ["In", 0.75, 0.25, 0.2343], ["In", 0.5, 0.5, 0.2343], ["In", 0.75, 0.75, 0.2343], ["Sb", 0.125, 0.375, 0.1952], ["Sb", 0.375, 0.125, 0.1952], ["Sb", 0.125, 0.875, 0.1952], ["Sb", 0.375, 0.625, 0.1952], ["Sb", 0.625, 0.375, 0.1952], ["Sb", 0.875, 0.125, 0.1952], ["Sb", 0.625, 0.875, 0.1952], ["Sb", 0.875, 0.625, 0.1952], ["In", 0.0, 0.25, 0.1562], ["In", 0.25, 0.0, 0.1562], ["In", 0.0, 0.75, 0.1562], ["In", 0.25, 0.5, 0.1562], ["In", 0.5, 0.25, 0.1562], ["In", 0.75, 0.0, 0.1562], ["In", 0.5, 0.75, 0.1562], ["In", 0.75, 0.5, 0.1562], ["Sb", 0.125, 0.125, 0.1171], ["Sb", 0.375, 0.375, 0.1171], ["Sb", 0.125, 0.625, 0.1171], ["Sb", 0.375, 0.875, 0.1171], ["Sb", 0.625, 0.125, 0.1171], ["Sb", 0.875, 0.375, 0.1171], ["Sb", 0.625, 0.625, 0.1171], ["Sb", 0.875, 0.875, 0.1171], ["In", 0.9944, 0.001, 0.0793], ["In", 0.24, 0.2594, 0.0792], ["In", 0.9996, 0.4966, 0.0765], ["In", 0.2519, 0.746, 0.0801], ["In", 0.5081, 0.9976, 0.0771], ["In", 0.7485, 0.2473, 0.0751], ["In", 0.5041, 0.4947, 0.0787], ["In", 0.7493, 0.7514, 0.0771], ["Sb", 0.1208, 0.3708, 0.0359], ["Sb", 0.3787, 0.1422, 0.0454], ["Sb", 0.1297, 0.8783, 0.0454], ["Sb", 0.3788, 0.6242, 0.0428], ["Sb", 0.6083, 0.3667, 0.0356], ["Sb", 0.8744, 0.1112, 0.0356], ["Sb", 0.6411, 0.885, 0.0375], ["Sb", 0.8767, 0.6265, 0.0379], ["In", 0.0386, 0.1984, 0.0004], ["In", 0.2791, 0.9909, 0.0114], ["In", 0.0281, 0.7471, 0.0043], ["In", 0.2512, 0.5123, 0.0023], ["In", 0.4416, 0.2797, 0.9953], ["In", 0.7872, 0.9805, 0.986], ["In", 0.5055, 0.7536, 0.0064], ["In", 0.7243, 0.5155, 0.0042], ["O", 0.7766, 0.4026, 0.8707], ["Nb", 0.0009, 0.4095, 0.9048], ["O", 0.475, 0.89, 0.9339], ["O", 0.2126, 0.3173, 0.8886], ["O", 0.4391, 0.7571, 0.4706], ["O", 0.8832, 0.4578, 0.9218], ["O", 0.1285, 0.1568, 0.845], ["Nb", 0.2587, 0.3854, 0.9335], ["O", 0.5346, 0.0866, 0.8408], ["O", 0.735, 0.2749, 0.7271], ["O", 0.1203, 0.5329, 0.4215], ["O", 0.8587, 0.5781, 0.8408], ["Nb", 0.4848, 0.5039, 0.8927], ["Nb", 0.4311, 0.6049, 0.4714], ["O", 0.4065, 0.9112, 0.8478], ["Nb", 0.8871, 0.2137, 0.9381], ["Nb", 0.7353, 0.5724, 0.7186], ["O", 0.6989, 0.4762, 0.9553], ["O", 0.6066, 0.9416, 0.8805], ["Nb", 0.5594, 0.3964, 0.5858], ["O", 0.3235, 0.6737, 0.5586], ["O", 0.9914, 0.4603, 0.862], ["Nb", 0.664, 0.6122, 0.5115], ["Nb", 0.4683, 0.6042, 0.8273], ["O", 0.7362, 0.1483, 0.8304], ["Nb", 0.4448, 0.2085, 0.8258], ["O", 0.6922, 0.4602, 0.7539], ["O", 0.1985, 0.7403, 0.4239], ["O", 0.2591, 0.1043, 0.8972], ["O", 0.3365, 0.0881, 0.8423], ["O", 0.1787, 0.7635, 0.7931], ["Nb", 0.165, 0.6319, 0.4485], ["O", 0.8477, 0.4688, 0.7196], ["O", 0.3584, 0.8937, 0.7869], ["O", 0.5725, 0.9492, 0.7941], ["O", 0.4248, 0.2326, 0.8759], ["Nb", 0.0514, 0.8128, 0.8093], ["O", 0.8607, 0.9095, 0.519], ["O", 0.8944, 0.6867, 0.5201], ["O", 0.588, 0.3588, 0.9034], ["Nb", 0.2107, 0.1051, 0.947], ["O", 0.0561, 0.6922, 0.8417], ["O", 0.4075, 0.7232, 0.9672], ["O", 0.5462, 0.3015, 0.8175], ["Nb", 0.1355, 0.6361, 0.9429], ["Nb", 0.8368, 0.4188, 0.8276], ["O", 0.7499, 0.6893, 0.7852], ["Nb", 0.515, 0.6106, 0.655], ["O", 0.3086, 0.8888, 0.9072], ["O", 0.2431, 0.8712, 0.9799], ["Nb", 0.7317, 0.6525, 0.8246], ["O", 0.7239, 0.8957, 0.7315], ["O", 0.7586, 0.8053, 0.5777], ["O", 0.4399, 0.6363, 0.4259], ["Nb", 0.8407, 0.8108, 0.7509], ["O", 0.5698, 0.4946, 0.626], ["O", 0.318, 0.2775, 0.8272], ["O", 0.1702, 0.1045, 0.9914], ["Nb", 0.9265, 0.5932, 0.4851], ["Nb", 0.606, 0.2247, 0.7279], ["O", 0.2394, 0.2447, 0.9447], ["Nb", 0.2473, 0.2109, 0.8626], ["Nb", 0.3375, 0.8309, 0.9506], ["Nb", 0.6901, 0.9783, 0.7647], ["O", 0.9819, 0.948, 0.9767], ["Nb", 0.9776, 0.6158, 0.8674], ["O", 0.1347, 0.6276, 0.9894], ["O", 0.2195, 0.7376, 0.9327], ["O", 0.8146, 0.6867, 0.7238], ["Nb", 0.044, 0.034, 0.8445], ["Nb", 0.5412, 0.3594, 0.6596], ["O", 0.9327, 0.872, 0.73], ["O", 0.3332, 0.7111, 0.745], ["O", 0.592, 0.7345, 0.9233], ["Nb", 0.6047, 0.4113, 0.79], ["O", 0.9636, 0.4829, 0.503], ["O", 0.5103, 0.2843, 0.4765], ["Nb", 0.7251, 0.4156, 0.9118], ["O", 0.95, 0.7672, 0.7841], ["O", 0.2372, 0.5325, 0.9466], ["O", 0.8885, 0.4589, 0.786], ["O", 0.4037, 0.8347, 0.3982], ["O", 0.8199, 0.8272, 0.9759], ["Nb", 0.8095, 0.7977, 0.5322], ["O", 0.6981, 0.497, 0.818], ["O", 0.6194, 0.7582, 0.4209], ["O", 0.5507, 0.3135, 0.7574], ["O", 0.9049, 0.2596, 0.7642], ["O", 0.5281, 0.6363, 0.5074], ["O", 0.6503, 0.1655, 0.8922], ["Nb", 0.8265, 0.378, 0.7533], ["O", 0.5223, 0.9494, 0.4358], ["O", 0.7651, 0.5675, 0.4782], ["O", 0.7852, 0.9011, 0.7871], ["O", 0.7636, 0.2833, 0.9295], ["O", 0.3328, 0.6514, 0.8214], ["O", 0.4858, 0.4735, 0.6786], ["O", 0.5251, 0.498, 0.4578], ["O", 0.1725, 0.9454, 0.8557], ["O", 0.9717, 0.8788, 0.848], ["Nb", 0.4906, 0.7113, 0.7376], ["Nb", 0.4847, 0.2644, 0.4325], ["O", 0.4946, 0.4716, 0.8481], ["Nb", 0.9992, 0.9959, 0.9371], ["O", 0.901, 0.2956, 0.8299], ["O", 0.3233, 0.388, 0.9767], ["O", 0.0712, 0.9488, 0.8031], ["Nb", 0.4973, 0.0221, 0.9647], ["O", 0.7775, 0.7731, 0.8476], ["Nb", 0.7491, 0.4736, 0.6339], ["O", 0.4058, 0.6323, 0.6267], ["O", 0.4623, 0.2735, 0.9466], ["O", 0.0628, 0.5783, 0.9057], ["O", 0.5261, 0.3282, 0.5464], ["Nb", 0.8526, 0.8645, 0.8729], ["Nb", 0.8622, 0.7584, 0.9404], ["O", 0.4057, 0.4782, 0.5043], ["O", 0.8714, 0.4357, 0.6393], ["O", 0.5692, 0.1738, 0.4111], ["Nb", 0.6778, 0.7004, 0.594], ["O", 0.5235, 0.8367, 0.7351], ["O", 0.5415, 0.7252, 0.5759], ["O", 0.4318, 0.9174, 0.9915], ["O", 0.5274, 0.2506, 0.6896], ["O", 0.1411, 0.9826, 0.9323], ["O", 0.8526, 0.4065, 0.4055], ["O", 0.8514, 0.0732, 0.9444], ["O", 0.3586, 0.2091, 0.4296], ["O", 0.698, 0.4, 0.5923], ["O", 0.9413, 0.0957, 0.8182], ["O", 0.4316, 0.1192, 0.7904], ["O", 0.7773, 0.0956, 0.7713], ["O", 0.6043, 0.0909, 0.7403], ["O", 0.7766, 0.651, 0.9418], ["O", 0.6422, 0.5398, 0.8993], ["O", 0.7579, 0.8381, 0.9126], ["Nb", 0.5165, 0.2261, 0.9096], ["Nb", 0.5164, 0.3973, 0.5054], ["Nb", 0.6131, 0.877, 0.9187], ["O", 0.8613, 0.8594, 0.4092], ["O", 0.3387, 0.0544, 0.9591], ["O", 0.4434, 0.3737, 0.4055], ["O", 0.7474, 0.326, 0.796], ["Nb", 0.8467, 0.1845, 0.7997], ["O", 0.679, 0.36, 0.6594], ["Nb", 0.6664, 0.0738, 0.8605], ["O", 0.6067, 0.7051, 0.6353], ["O", 0.4991, 0.312, 0.6175], ["O", 0.685, 0.5595, 0.4101], ["O", 0.6904, 0.3596, 0.436], ["Nb", 0.4448, 0.9839, 0.8099], ["O", 0.7004, 0.5568, 0.6758], ["O", 0.9595, 0.2728, 0.9024], ["O", 0.7651, 0.6039, 0.6122], ["O", 0.1078, 0.3993, 0.9349], ["O", 0.9974, 0.0465, 0.8847], ["O", 0.7023, 0.7573, 0.5052], ["O", 0.5021, 0.0883, 0.9238], ["Nb", 0.4278, 0.6383, 0.5805], ["O", 0.2846, 0.592, 0.4702], ["O", 0.7911, 0.9879, 0.8662], ["O", 0.592, 0.6733, 0.8353], ["O", 0.9153, 0.2778, 0.9749], ["O", 0.6125, 0.6298, 0.7344], ["O", 0.6427, 0.9639, 0.9565], ["O", 0.9065, 0.7094, 0.8916], ["O", 0.4798, 0.5081, 0.5692], ["O", 0.6972, 0.6179, 0.5541], ["O", 0.9991, 0.7128, 0.9546], ["O", 0.9365, 0.881, 0.9148], ["O", 0.4706, 0.6763, 0.6912], ["Nb", 0.6202, 0.6096, 0.9439], ["Nb", 0.4932, 0.8103, 0.4322], ["Nb", 0.2968, 0.9729, 0.8727], ["O", 0.0382, 0.1439, 0.9468], ["O", 0.5051, 0.5088, 0.7905], ["Nb", 0.3221, 0.7511, 0.7864], ["O", 0.0528, 0.6644, 0.474], ["O", 0.496, 0.5461, 0.9388], ["O", 0.4412, 0.6254, 0.8762], ["O", 0.473, 0.704, 0.7861], ["O", 0.3662, 0.4286, 0.9059], ["Nb", 0.7626, 0.4828, 0.4363], ["O", 0.9027, 0.5542, 0.4392], ["O", 0.5348, 0.1221, 0.9913], ["O", 0.6174, 0.637, 0.9889], ["O", 0.6398, 0.4616, 0.5121]]}, "structure_after_r2scan": {"lattice_angstrom": [[13.113, 0.0, 0.0], [0.0, 13.113, 0.0], [0.0, 0.0, 41.983]], "sites_fractional": [["In", 0.9628, 0.9507, 0.3832], ["In", 0.284, 0.2891, 0.3854], ["In", 0.9862, 0.5096, 0.3918], ["In", 0.2822, 0.7502, 0.3797], ["In", 0.5054, 0.0365, 0.3995], ["In", 0.7717, 0.277, 0.3905], ["In", 0.5338, 0.4886, 0.3994], ["In", 0.744, 0.7879, 0.3906], ["Sb", 0.1216, 0.385, 0.3533], ["Sb", 0.3714, 0.1235, 0.353], ["Sb", 0.1306, 0.8709, 0.35], ["Sb", 0.3952, 0.6018, 0.3496], ["Sb", 0.63, 0.3743, 0.3505], ["Sb", 0.8789, 0.1266, 0.3545], ["Sb", 0.6136, 0.9028, 0.3518], ["Sb", 0.8639, 0.6395, 0.354], ["In", 0.0055, 0.2521, 0.3135], ["In", 0.2504, 0.0021, 0.3116], ["In", 0.9971, 0.7464, 0.3125], ["In", 0.251, 0.5014, 0.312], ["In", 0.4991, 0.2473, 0.3134], ["In", 0.7515, 0.0052, 0.3126], ["In", 0.5006, 0.753, 0.3141], ["In", 0.7546, 0.5048, 0.3131], ["Sb", 0.125, 0.125, 0.2733], ["Sb", 0.375, 0.375, 0.2733], ["Sb", 0.125, 0.625, 0.2733], ["Sb", 0.375, 0.875, 0.2733], ["Sb", 0.625, 0.125, 0.2733], ["Sb", 0.875, 0.375, 0.2733], ["Sb", 0.625, 0.625, 0.2733], ["Sb", 0.875, 0.875, 0.2733], ["In", 0.0, 0.0, 0.2343], ["In", 0.25, 0.25, 0.2343], ["In", 0.0, 0.5, 0.2343], ["In", 0.25, 0.75, 0.2343], ["In", 0.5, 0.0, 0.2343], ["In", 0.75, 0.25, 0.2343], ["In", 0.5, 0.5, 0.2343], ["In", 0.75, 0.75, 0.2343], ["Sb", 0.125, 0.375, 0.1952], ["Sb", 0.375, 0.125, 0.1952], ["Sb", 0.125, 0.875, 0.1952], ["Sb", 0.375, 0.625, 0.1952], ["Sb", 0.625, 0.375, 0.1952], ["Sb", 0.875, 0.125, 0.1952], ["Sb", 0.625, 0.875, 0.1952], ["Sb", 0.875, 0.625, 0.1952], ["In", 0.0, 0.25, 0.1562], ["In", 0.25, 0.0, 0.1562], ["In", 0.0, 0.75, 0.1562], ["In", 0.25, 0.5, 0.1562], ["In", 0.5, 0.25, 0.1562], ["In", 0.75, 0.0, 0.1562], ["In", 0.5, 0.75, 0.1562], ["In", 0.75, 0.5, 0.1562], ["Sb", 0.125, 0.125, 0.1171], ["Sb", 0.375, 0.375, 0.1171], ["Sb", 0.125, 0.625, 0.1171], ["Sb", 0.375, 0.875, 0.1171], ["Sb", 0.625, 0.125, 0.1171], ["Sb", 0.875, 0.375, 0.1171], ["Sb", 0.625, 0.625, 0.1171], ["Sb", 0.875, 0.875, 0.1171], ["In", 0.9931, 0.0009, 0.0785], ["In", 0.2449, 0.2552, 0.0795], ["In", 0.9992, 0.4968, 0.0772], ["In", 0.2495, 0.7498, 0.0796], ["In", 0.5121, 0.9941, 0.0763], ["In", 0.7477, 0.2492, 0.0751], ["In", 0.5025, 0.4978, 0.0786], ["In", 0.7491, 0.7531, 0.0767], ["Sb", 0.1266, 0.3735, 0.0375], ["Sb", 0.3841, 0.1432, 0.0436], ["Sb", 0.1213, 0.8733, 0.0426], ["Sb", 0.3829, 0.632, 0.0417], ["Sb", 0.6108, 0.3721, 0.035], ["Sb", 0.8764, 0.1178, 0.0345], ["Sb", 0.6499, 0.889, 0.0348], ["Sb", 0.8769, 0.6229, 0.0369], ["In", 0.043, 0.2083, 0.0013], ["In", 0.2648, 0.0012, 0.0127], ["In", 0.035, 0.7238, 0.0031], ["In", 0.2575, 0.5097, 0.0044], ["In", 0.453, 0.2832, 0.9942], ["In", 0.8124, 0.9946, 0.9812], ["In", 0.5158, 0.7537, 0.0044], ["In", 0.7268, 0.5166, 0.0015], ["O", 0.7983, 0.4176, 0.8678], ["Nb", 0.0187, 0.4287, 0.9018], ["O", 0.4923, 0.9064, 0.9304], ["O", 0.2264, 0.3335, 0.8855], ["O", 0.4251, 0.7322, 0.4673], ["O", 0.9014, 0.475, 0.9192], ["O", 0.1454, 0.1704, 0.8418], ["Nb", 0.278, 0.4026, 0.9299], ["O", 0.5501, 0.1049, 0.8416], ["O", 0.7319, 0.2929, 0.7273], ["O", 0.1288, 0.555, 0.4117], ["O", 0.8845, 0.6015, 0.8361], ["Nb", 0.5077, 0.5102, 0.8882], ["Nb", 0.4365, 0.5844, 0.4671], ["O", 0.4219, 0.9256, 0.8479], ["Nb", 0.9077, 0.2296, 0.9348], ["Nb", 0.7449, 0.5865, 0.7193], ["O", 0.7139, 0.4868, 0.9517], ["O", 0.6235, 0.9589, 0.8789], ["Nb", 0.5422, 0.4051, 0.5915], ["O", 0.3197, 0.6961, 0.567], ["O", 0.0052, 0.4778, 0.858], ["Nb", 0.6838, 0.5828, 0.5086], ["Nb", 0.4912, 0.6266, 0.8227], ["O", 0.753, 0.1782, 0.8339], ["Nb", 0.4609, 0.2236, 0.8252], ["O", 0.7026, 0.4786, 0.756], ["O", 0.2194, 0.749, 0.4256], ["O", 0.2713, 0.1188, 0.8952], ["O", 0.3529, 0.1013, 0.8406], ["O", 0.1953, 0.7849, 0.7863], ["Nb", 0.1782, 0.6311, 0.4442], ["O", 0.8508, 0.4825, 0.7184], ["O", 0.3742, 0.9138, 0.7861], ["O", 0.588, 0.9672, 0.7961], ["O", 0.4344, 0.2444, 0.8752], ["Nb", 0.0694, 0.833, 0.8052], ["O", 0.892, 0.8785, 0.5169], ["O", 0.9243, 0.6543, 0.5228], ["O", 0.6048, 0.3723, 0.8989], ["Nb", 0.2262, 0.122, 0.9458], ["O", 0.0801, 0.7144, 0.8376], ["O", 0.4223, 0.7352, 0.9633], ["O", 0.5686, 0.3134, 0.8228], ["Nb", 0.156, 0.644, 0.9392], ["Nb", 0.8674, 0.4346, 0.8263], ["O", 0.7745, 0.7022, 0.7813], ["Nb", 0.5335, 0.6368, 0.6581], ["O", 0.3203, 0.9031, 0.9064], ["O", 0.2611, 0.8847, 0.9796], ["Nb", 0.7559, 0.6714, 0.8211], ["O", 0.7572, 0.9245, 0.7235], ["O", 0.7726, 0.7842, 0.5733], ["O", 0.4777, 0.6109, 0.425], ["Nb", 0.8578, 0.8294, 0.7448], ["O", 0.5667, 0.5114, 0.6287], ["O", 0.3343, 0.2929, 0.8258], ["O", 0.1767, 0.1218, 0.9893], ["Nb", 0.9558, 0.5676, 0.486], ["Nb", 0.6046, 0.245, 0.7325], ["O", 0.2577, 0.2598, 0.942], ["Nb", 0.2624, 0.2253, 0.8607], ["Nb", 0.3566, 0.8495, 0.9499], ["Nb", 0.6922, 0.9828, 0.7581], ["O", 0.9841, 0.976, 0.9729], ["Nb", 0.001, 0.6363, 0.8631], ["O", 0.1482, 0.6172, 0.9853], ["O", 0.2314, 0.7538, 0.9332], ["O", 0.8262, 0.7014, 0.7201], ["Nb", 0.0574, 0.0508, 0.841], ["Nb", 0.5288, 0.3858, 0.6659], ["O", 0.9586, 0.883, 0.7259], ["O", 0.3683, 0.7465, 0.7405], ["O", 0.6075, 0.75, 0.9216], ["Nb", 0.6171, 0.4332, 0.7975], ["O", 0.0082, 0.4582, 0.5001], ["O", 0.4694, 0.2655, 0.4842], ["Nb", 0.7428, 0.4274, 0.9086], ["O", 0.9652, 0.7914, 0.7811], ["O", 0.263, 0.5494, 0.937], ["O", 0.9064, 0.4717, 0.7832], ["O", 0.4202, 0.8112, 0.3955], ["O", 0.8339, 0.8381, 0.9718], ["Nb", 0.8387, 0.7685, 0.5307], ["O", 0.7247, 0.5179, 0.8172], ["O", 0.6296, 0.7633, 0.4242], ["O", 0.5644, 0.331, 0.7649], ["O", 0.9048, 0.2702, 0.7619], ["O", 0.5617, 0.6201, 0.4925], ["O", 0.6633, 0.1762, 0.8944], ["Nb", 0.8298, 0.3926, 0.7532], ["O", 0.5053, 0.9393, 0.438], ["O", 0.7982, 0.5288, 0.4824], ["O", 0.7883, 0.9088, 0.7811], ["O", 0.782, 0.2989, 0.9263], ["O", 0.352, 0.6685, 0.8148], ["O", 0.4887, 0.509, 0.6835], ["O", 0.4965, 0.4343, 0.4534], ["O", 0.1877, 0.9593, 0.8535], ["O", 0.9887, 0.8972, 0.8441], ["Nb", 0.5246, 0.7513, 0.7387], ["Nb", 0.4475, 0.2842, 0.4384], ["O", 0.5419, 0.4903, 0.8419], ["Nb", 0.0158, 0.0139, 0.9327], ["O", 0.9277, 0.312, 0.8264], ["O", 0.3326, 0.4055, 0.9736], ["O", 0.0899, 0.9701, 0.7998], ["Nb", 0.512, 0.0339, 0.9634], ["O", 0.7993, 0.7922, 0.8443], ["Nb", 0.7436, 0.4719, 0.6356], ["O", 0.4184, 0.6632, 0.6328], ["O", 0.4834, 0.2936, 0.9458], ["O", 0.0834, 0.5927, 0.9005], ["O", 0.5206, 0.3391, 0.5513], ["Nb", 0.8709, 0.883, 0.8704], ["Nb", 0.8801, 0.7694, 0.937], ["O", 0.4195, 0.4891, 0.5069], ["O", 0.8636, 0.4286, 0.6422], ["O", 0.5289, 0.1839, 0.4203], ["Nb", 0.6837, 0.6888, 0.5906], ["O", 0.5779, 0.8764, 0.7411], ["O", 0.5455, 0.7156, 0.5744], ["O", 0.4504, 0.9267, 0.9874], ["O", 0.5159, 0.2824, 0.6976], ["O", 0.1566, 0.9969, 0.9315], ["O", 0.8679, 0.4027, 0.4004], ["O", 0.8649, 0.0919, 0.9381], ["O", 0.3181, 0.2366, 0.4333], ["O", 0.6831, 0.3969, 0.5975], ["O", 0.9517, 0.1106, 0.8166], ["O", 0.4526, 0.1366, 0.7897], ["O", 0.7773, 0.1049, 0.7744], ["O", 0.6133, 0.1056, 0.7401], ["O", 0.7908, 0.6637, 0.937], ["O", 0.6627, 0.5539, 0.8955], ["O", 0.774, 0.8504, 0.9087], ["Nb", 0.5289, 0.2402, 0.9086], ["Nb", 0.5084, 0.3822, 0.5074], ["Nb", 0.6313, 0.8934, 0.9168], ["O", 0.8682, 0.8639, 0.4071], ["O", 0.351, 0.0692, 0.9584], ["O", 0.4194, 0.3694, 0.3995], ["O", 0.7622, 0.343, 0.7968], ["Nb", 0.8503, 0.1974, 0.7983], ["O", 0.6659, 0.3748, 0.665], ["Nb", 0.6822, 0.0927, 0.8607], ["O", 0.6246, 0.716, 0.6321], ["O", 0.4823, 0.3305, 0.625], ["O", 0.69, 0.5249, 0.4184], ["O", 0.7424, 0.323, 0.4389], ["Nb", 0.4618, 0.0006, 0.8106], ["O", 0.6982, 0.5733, 0.6772], ["O", 0.9789, 0.2925, 0.899], ["O", 0.7684, 0.5938, 0.6106], ["O", 0.1257, 0.4187, 0.9322], ["O", 0.0118, 0.0589, 0.882], ["O", 0.7378, 0.7224, 0.5023], ["O", 0.5078, 0.1052, 0.9228], ["Nb", 0.4236, 0.6491, 0.5865], ["O", 0.2923, 0.5637, 0.4619], ["O", 0.8067, 0.0051, 0.8637], ["O", 0.6145, 0.6926, 0.8321], ["O", 0.9307, 0.2878, 0.9729], ["O", 0.6261, 0.6522, 0.7378], ["O", 0.6601, 0.9803, 0.9541], ["O", 0.9274, 0.7256, 0.8877], ["O", 0.4509, 0.5099, 0.5767], ["O", 0.688, 0.5915, 0.5528], ["O", 0.0123, 0.7165, 0.9522], ["O", 0.953, 0.8934, 0.9125], ["O", 0.5103, 0.7234, 0.692], ["Nb", 0.6384, 0.624, 0.9396], ["Nb", 0.4959, 0.7986, 0.4324], ["Nb", 0.3097, 0.987, 0.8718], ["O", 0.0544, 0.1605, 0.9416], ["O", 0.52, 0.5318, 0.7868], ["Nb", 0.3384, 0.7735, 0.7824], ["O", 0.071, 0.652, 0.4724], ["O", 0.5122, 0.5599, 0.9317], ["O", 0.4532, 0.6268, 0.8692], ["O", 0.4965, 0.7368, 0.785], ["O", 0.3906, 0.4332, 0.9012], ["Nb", 0.7887, 0.4557, 0.4385], ["O", 0.9254, 0.5341, 0.4398], ["O", 0.5459, 0.1361, 0.9897], ["O", 0.628, 0.6417, 0.9849], ["O", 0.6389, 0.4368, 0.505]]}, "definitions": "The barrier for holes is the channel's valence edge less the insulator's, and that for electrons is the insulator's conduction edge less the channel's. By our own rule, the glass's valence edge passes over one filled level for every 20 anions, which in oxides usually puts it 0.2 to 0.7 eV under the highest, and with nitrogen can put it further. Its conduction edge passes over up to as many empty levels that are spread over fewer than ten atoms.", "notes_on_the_results": {"caveats": ["The channel has next to no gap in this calculation, and any that the real one has would lower the barrier for electrons."]}, "run_times": ["r²SCAN and HSE06 on the channel's crystal in our DFT code (8 atoms): 59 s on 16 vCPUs (AMD EPYC).", "melt, quench and vibrations of the glass with PET-MAD, 6 runs (98 atoms): 1,696 to 1,790 s each on 4 vCPUs (Intel Xeon).", "r²SCAN relaxation of the glass in our DFT code, 6 runs (98 atoms): 217 to 749 s each on 16 vCPUs (AMD EPYC, Intel Xeon).", "levels of the glass in our DFT code, once with HSE06 and twice with dielectric-dependent PBE0, 6 runs (98 atoms): 242 to 459 s each on 16 vCPUs (AMD EPYC).", "melt and quench of the insulator on the channel with PET-MAD, 10 runs (275 atoms): 759 to 1,732 s each on 16 vCPUs (AMD EPYC, Intel Xeon).", "r²SCAN relaxation of the stack in our DFT code, 10 runs (275 atoms): 591 to 1,367 s each on 16 vCPUs (AMD EPYC, Intel Xeon)."]}